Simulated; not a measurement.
{"formula": "Cs2PtH6", "space_group": "Fm-3m", "property": "lattice thermal conductivity", "of": {"temperature_K": 300}, "method": {"name": "the phonons' Boltzmann equation with three-phonon, four-phonon and isotope scattering, and wave-like tunnelling between branches, on forces from r²SCAN", "program": "The DFT code, phono3py 4.13 and FourPhonon 1.3, with our own scripts for the force constants", "known_error": "In our tests near 300 K, some in PBEsol, crystals that were too anharmonic for this method or had imaginary modes came out at 0.3 to 4 times the measured value."}, "notes": ["The crystal is taken as perfectly ordered, and any mixing of its elements on one kind of site, as in a solid solution, would usually lower the conductivity, and greatly if their masses differ widely.", "Wavevectors q are in the reciprocal axes of the conventional cell.", "The values leave out spin–orbit coupling.", "The remaining notes are on the crystal's structure and ground state.", "The gap in r²SCAN is typically 20 to 30% too narrow, by our tests.", "With spin–orbit coupling a gap in r²SCAN is usually too narrow, so it needn't be nearer the real one than the gap without."], "caution": "Some of these results are doubtful; see the notes after them.", "values": {"conductivity_W_per_m_K": null}, "structure": {"cell": {"a": 8.978}, "sites": [["Cs", "8c", 0.25, 0.25, 0.25], ["Pt", "4a", 0, 0, 0], ["H", "24e", 0.1828, 0, 0]], "relaxed_in": "r²SCAN", "starting_structure": "a calculated one from the Materials Project"}, "ground_state": {"method": "r²SCAN", "program": "dft", "energy_above_hull_meV_per_atom": 0, "magnetic_order": "none"}, "notes_on_the_results": {"notes": ["The conductivity isn't settled, since the calculation gives its phonons a mean width of 25.2% of their frequencies, counting none as over 100%, which is too wide for the method, whose limit is 8%. That width may be the method's error, since the crystal has stiff bonds, with phonons up to 2123 cm⁻¹, and where such bonds swing, as in a molecular ion, this method can overstate four-phonon scattering. Without four-phonon scattering, whose calculated rates are unsure once they are so high, the mean width would be 1.0%. The fitted force constants give no imaginary phonon.", "The solution itself came to 3.31 W/(m K), as a mean over directions. That and the figures below may be far off, and count as no values. In our tests, crystals that were too anharmonic mostly came out at 0.4 to 0.9 times their measured conductivities, but CuI at 4 times. The force constants were fitted to the forces in 56 randomly displaced supercells, with Born charges found by perturbation theory with r²SCAN.", "The heat capacity is 1.08 MJ/(m³ K). In displacements as large as classical thermal motion's, the cubic forces are 20% of the harmonic ones. The strongest bonds set that figure, which says little of a loosely held atom. Over all the modes, most of which carry little heat, the phonons' widths are on average 25.2% of their frequencies, and would be 1.0% without four-phonon scattering. Four-phonon collisions make 18% of the scattering of those that carry the heat.", "Half of the heat is carried by phonons below 29 cm⁻¹, and nine tenths below 55, in a spectrum that reaches 2123 and whose widest gap runs from 875 to 1698. Half is carried by free paths of over 25 nm, in modes that hold 4.4% of the heat capacity. Half is carried by phonons that are faster than 1.1 km/s, and half by those that live longer than 20 ps. These medians follow whichever modes still carry the heat, so more scattering can raise them.", "By frequency, in steps of 10 cm⁻¹ from zero, the shares of the heat are 11, 22, 18, 25, 10, 6 and 3%, with 4% above 70. By branch, counted from the lowest at each wavevector, the first 6 carry 36, 29, 22, 1, 4 and 5%, and the other 21 together 4%.", "These are the 8 modes with the largest shares of the heat on this mesh of 1,331 wavevectors, each with its number of equivalent wavevectors, its frequency, speed and lifetime, and their joint share: branch 1 at q = (2/11, 2/11, 0), ×12, 10 cm⁻¹, 1.1 km/s, 310 ps, 4.5%; branch 2 at q = (1/11, 1/11, 1/11), ×8, 7 cm⁻¹, 1.1 km/s, 340 ps, 4.4%; branch 1 at q = (1/11, 1/11, 1/11), ×8, 7 cm⁻¹, 1.1 km/s, 340 ps, 4.4%; branch 3 at q = (1/11, 1/11, 1/11), ×8, 13 cm⁻¹, 2.2 km/s, 47 ps, 2.5%; branch 3 at q = (2/11, 0, 0), ×6, 15 cm⁻¹, 2.2 km/s, 66 ps, 2.4%; branch 1 at q = (3/11, 3/11, 1/11), ×24, 16 cm⁻¹, 1.0 km/s, 88 ps, 2.0%; branch 2 at q = (3/11, 1/11, 1/11), ×24, 13 cm⁻¹, 1.2 km/s, 51 ps, 1.9%; branch 3 at q = (3/11, 1/11, 1/11), ×24, 24 cm⁻¹, 2.1 km/s, 16 ps, 1.7%. The modes nearest Γ also stand for the longer waves that the mesh misses, so their shares, and those of the lowest frequencies, depend on the mesh. The four-phonon rates are sampled at random, so the lifetime and share of a mode that is scattered mostly that way can be far off.", "It would be 26% higher without four-phonon scattering, the same with one isotope of each element, and 3% lower by relaxation times, which treat every collision as resisting the flow. Tunnelling between modes gives 29% of it, or 0.97 W/(m K), which is left out of the shares of the heat above. Our own correction for the longest sound waves, which phono3py's mesh samples poorly, gives 6% of the conductivity. In grains of 100 nm, whose walls scatter every phonon, it is 2.56 W/(m K), or 77% as much. That includes 0.97 W/(m K) of tunnelling, which was calculated again with the walls' scattering added to the modes' widths. Of the heat in those grains, tunnelling aside, half is carried below 33 cm⁻¹ and nine tenths below 59, and the lowest three branches carry 82%. Tunnelling isn't calculated again for the mean values without four-phonon scattering and with one isotope of each element, but is held at 0.97 W/(m K).", "By the fitted force constants, the lowest optical mode at Γ is 58 cm⁻¹, with 100% of its kinetic energy on Cs; and the lowest mode of the waves that double the cell, at L, is 27 cm⁻¹, moving the atoms mostly across the wavevector, with 53% of its kinetic energy on Cs and 46% on Pt. Under 40 cm⁻¹ the fit can be off by tens of cm⁻¹, and can hide a weak instability. A mode can be low because its atoms are heavy, so these shares needn't show which atom is held most loosely.", "At 300 K its phonons are strongly damped. Heat then also shifts their frequencies, which is left out, and can change the value by a third or more. The widths and the four-phonon share may be too high, and the conductivity too low, since the crystal has stiff bonds, with phonons up to 2123 cm⁻¹, and where such bonds swing, as in a molecular ion, this method can overstate four-phonon scattering. Hydrogen's zero-point motion is large, and its effect on the force constants is left out. In our test, r²SCAN gave LiH 1.5 times its measured conductivity, and NaH 3 times a pressed pellet's.", "A separate calculation of its harmonic spectrum, by frozen waves, found no imaginary mode at its own wavevectors."]}, "run_times": {"this_property": ["Drawing of randomly displaced supercells: 1 s on 4 vCPUs (AMD EPYC).", "r²SCAN single point, 36 runs: from 6 s (45 atoms, 2×2×2 k-mesh) to 20 s (45 atoms, 3×3×3 k-mesh) on 16 vCPUs, summing to 5.4 min.", "r²SCAN single point, 24 runs: from 11 s (27 atoms, 12 k-points) to 24 s (36 atoms, 9 k-points) on 4 vCPUs (AMD EPYC), summing to 6.7 min.", "r²SCAN DFPT permittivity and Born charges with their ground state (9 atoms, 4×4×4 k-mesh, further k-points of its own for the field's response): 13 s on 4 vCPUs (AMD EPYC).", "phono3py and FourPhonon, phonon Boltzmann transport with three-phonon scattering and randomly sampled four-phonon processes, after a fit of force constants to given forces (9 atoms, 1,331 three-phonon q-points): 52 s on 16 vCPUs (AMD EPYC).", "Together these used 2.1 vCPU-hours."]}}